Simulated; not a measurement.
{"formula": "Sc4Pd15In", "space_group": "P4/mmm", "property": "relaxed structure and formation energy", "method": {"name": "r²SCAN", "program": "dft", "known_error": "On alloys and other crystals with few anions or none in our tests, it missed measured formation enthalpies by 0.05 eV per atom and volumes by 1.5% on average. Its competing phases and elements may have used any of our builds. Put on one zero, their energies agreed within 0.13 meV per atom in nine of ten, but about one magnetic run in fifty ended in another state."}, "notes": ["A learned potential took the relaxation's first steps, and DFT finished it. No distortion of lower symmetry was looked for, except any that an order of spins or orbitals brings, so the crystal may be unstable against one.", "The hull is built from a list of measured and predicted phases of these elements, in the same method. Most of those were relaxed by a learned potential and then loosely by DFT, which in a few left the potential's cell as it was.", "In our tests the cohesive energies of 22 transition metals missed by 0.4 eV per atom on average, and a compound carries its elements' errors in proportion.", "The states at the Fermi level are averaged over about 0.1 eV.", "A label such as Sc1 counts that element's sites, in the structure's order.", "The formation energy is relative to hcp Sc (ferromagnetic in r²SCAN, unlike the real metal; the moments lower that metal by about 40 meV per Sc atom), fcc Pd (ferromagnetic in r²SCAN, unlike the real metal; the moments lower that metal by about 10 meV per Pd atom) and tetragonal In.", "Our list of phases has no other structure of this formula, so none was compared."], "values": {"formation_energy_eV_per_atom": -0.792, "energy_above_hull_meV_per_atom": 3, "cohesive_energy_eV_per_atom": 4.79, "band_gap_eV": 0.0, "states_at_fermi_level_per_eV_per_atom": 0.62, "unenhanced_sommerfeld_coefficient_mJ_per_K2_per_mol_of_atoms": 1.46, "density_g_per_cm3": 9.97, "volume_Å3_per_atom": 15.75, "magnetic_order": "none", "dimensions_of_bonding": 3, "is_polar": false, "nearest_neighbours_Å": {"Pd–Pd": 2.8, "Sc–Pd": 2.8, "Pd–In": 2.81}, "neighbours": {"Sc1 and Sc2": "12 Pd at 2.80 to 2.82 Å [cuboctahedron]", "Pd1": "4 In at 2.81 Å and 8 Pd at 2.84 Å [cuboctahedron]", "Pd2, Pd3, Pd4 and Pd6": "4 Sc at 2.81 to 2.82 Å and 8 Pd at 2.80 to 2.81 Å [cuboctahedron]", "Pd5": "2 Sc at 2.80 Å, 8 Pd (6 at 2.81 and 2 at 2.84 Å) and 2 In at 2.84 Å [cuboctahedron]", "In": "12 Pd (4 at 2.81 and 8 at 2.84 Å) [cuboctahedron]"}, "shortest_distances_of_other_pairs_Å": {"Sc–Sc": 3.96, "In–In": 3.97, "Sc–In": 4.0}, "lowest_mixture_of_other_formulas": [{"formula": "ScPd3", "space_group": "Pm-3m", "share_of_atoms": 0.8, "formation_energy_eV_per_atom": -0.867, "structure_is_from": "the Materials Project"}, {"formula": "Pd3In", "space_group": "I4/mmm", "share_of_atoms": 0.2, "formation_energy_eV_per_atom": -0.503, "structure_is_from": "the Materials Project"}], "energy_above_that_mixture_meV_per_atom": 3}, "structure": {"cell": {"a": 3.975, "c": 19.938}, "sites": [["Sc", "2g", 0, 0, 0.2005], ["Sc", "2g", 0, 0, 0.4006], ["Pd", "1c", 0.5, 0.5, 0], ["Pd", "2e", 0, 0.5, 0.5], ["Pd", "2h", 0.5, 0.5, 0.2015], ["Pd", "2h", 0.5, 0.5, 0.4002], ["Pd", "4i", 0, 0.5, 0.1019], ["Pd", "4i", 0, 0.5, 0.301], ["In", "1a", 0, 0, 0]], "relaxed_in": "r²SCAN", "before_relaxation": {"source": "a guess, made by putting other elements into another crystal's structure, and relaxing or resizing it with learned potentials", "space_group": "P4/mmm", "cell": {"a": 3.982, "c": 19.886}, "sites": [["Sc", "2g", 0, 0, 0.1996], ["Sc", "2g", 0, 0, 0.4], ["Pd", "1c", 0.5, 0.5, 0], ["Pd", "2e", 0, 0.5, 0.5], ["Pd", "2h", 0.5, 0.5, 0.2012], ["Pd", "2h", 0.5, 0.5, 0.4003], ["Pd", "4i", 0, 0.5, 0.1019], ["Pd", "4i", 0, 0.5, 0.3007], ["In", "1a", 0, 0, 0]]}}, "notes_on_the_results": {"notes": ["The relaxed crystal is itself among the listed phases, one built by analogy with a form of Tm₄Pd₁₅In.", "No lower state came from starting with parallel spins."]}, "run_times": {"relaxation_and_ground_state": ["The learned potential PET-MAD, first guess at the structure, which DFT may not use (20 atoms): 11 s on 4 vCPUs (Intel Xeon).", "r²SCAN single point, 4 runs (20 atoms): from 23 s (98 k-points, light settings) to 48 s (98 k-points, spin-polarised, light settings) on 4 vCPUs (Intel Xeon), summing to 2.5 min.", "r²SCAN single point (20 atoms, 676 k-points): 22 s on 16 vCPUs (AMD EPYC).", "r²SCAN relaxation, 2 runs (20 atoms): 24 s (128 k-points, 5 steps) and 35 s (676 k-points, 4 steps) on 16 vCPUs.", "r²SCAN single point with band energies (20 atoms, 144 k-points, bands at 96 k-points): 18 s on 16 vCPUs (AMD EPYC).", "Together these used 37 vCPU-minutes."]}}